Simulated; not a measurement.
{"formula": "Ca4Tl3Sn", "space_group": "P4/mmm", "property": "Mössbauer parameters", "of": {"nucleus": "119Sn"}, "method": {"name": "r²SCAN", "program": "dft", "known_error": "In our tests its isomer shifts missed 27 measured ones by 0.12 mm/s on average, and its splittings were typically a quarter off, and too large for tin(II)."}, "notes": ["The parameters are for atoms at rest. Velocities are for the γ ray of 23.87 keV. The splitting has the sign of eQVzz, for the excited level's tabulated quadrupole moment Q of −132 mb (Stone, IAEA, INDC(NDS)-0833, 2021).", "The isomer shift is against CaSnO₃ or SnO₂, from the density at the nucleus by a straight line that is fitted to the measured shifts of 27 sites. How well it ranks similar crystals hasn't been tested.", "Spin–orbit coupling is left out, which can move the gradients at and beside Tl and Sn. In our tests it moved some heavy elements' by next to nothing, and Bi's in Bi₂Se₃ by over half."], "structure": {"cell": {"a": 3.858, "c": 15.401}, "sites": [["Ca", "2g", 0, 0, 0.1249], ["Ca", "2g", 0, 0, 0.377], ["Tl", "1c", 0.5, 0.5, 0], ["Tl", "2h", 0.5, 0.5, 0.2489], ["Sn", "1d", 0.5, 0.5, 0.5]], "relaxed_in": "r²SCAN", "starting_structure": "a calculated one from the Alexandria database"}, "values": {"sites": {"Sn": {"isomer_shift_mm_per_s": 2.26, "quadrupole_splitting_mm_per_s": 0.39, "Vzz_1e21_V_per_m2": -4.74, "asymmetry": 0, "Vzz_axis": "along c"}}}, "ground_state": {"method": "r²SCAN", "program": "dft", "energy_above_hull_meV_per_atom": 22, "magnetic_order": "none"}, "notes_on_the_results": {"notes": ["At Sn, a coarser mesh of k-points changes the quadrupole splitting by 0.02 mm/s.", "By Löwdin's projections, Sn's valence shell holds 1.51 s and 3.04 p electrons, of which the p orbital along the axis of Vzz holds 1.04 electrons, and the two across it 1.00 each on average. These counts move charge from anions to cations, so they compare only between sites with like neighbours, and to about 0.03 electron. In our tests an imbalance of under 0.2 electron followed the gradient poorly. In a few test crystals an s electron was worth about +3.6 mm/s of shift, and a p electron −0.4."]}, "run_times": {"this_property": ["r²SCAN single point with electric field gradients (8 atoms, 1,734 k-points): 14 s on 16 vCPUs (Intel Xeon).", "r²SCAN single point with electric field gradients (8 atoms, 864 k-points): 11 s on 4 vCPUs (AMD EPYC).", "r²SCAN single point (8 atoms, 392 k-points): 12 s on 4 vCPUs (AMD EPYC).", "Together these used 5.3 vCPU-minutes."]}}